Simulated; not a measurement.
{"series": "Ions by the loss of Cl from SnCl(OH)ₙ, in the gas", "what_changes": "the number of OH ligands, n", "about": "These values are gathered from the members' own records, and the series may have further members that aren't given here. A pair of members is compared in the methods that have both. The methods disagree on it if two put it in opposite orders, each by more than any stated margin, and it's otherwise too close to tell if one is within that margin. Signs are counted likewise. A percentage is null where the mean size is within the margin. Agreement between methods doesn't show that they're right.", "quantities": [{"quantity": "the threshold at 0 K of dissociative attachment, with the electron on what is lost, in eV", "methods_and_checks": ["A threshold is the least energy that an electron has to bring for the parts at rest, with no barrier or resonance calculated, and a negative one means that the step gives out energy. Single points in PySCF, in a triple-zeta basis with diffuse functions (quadruple zeta for CCSD(T)), on ωB97X-D3(BJ) structures, with a shared spin–orbit shift and, unless the value is vertical, zero-point energy. A member may never have been made. Each ion has the lowest form that any start reached. Other isomers weren't searched for, and may lie lower. Thresholds of attachment aren't checked against measurements."], "members": [{"member": "e⁻ + SnCl → Sn + Cl⁻", "note": "One determinant may give only part of the spin–orbit lowering of the free Sn, so thresholds that produce it may be too high.", "ωB97M-V": 0.3, "PBE0-D3(BJ)": 0.37, "r²SCAN-D4": 0.39, "B2GP-PLYP-D3(BJ)": 0.35, "CCSD(T)": 0.28}, {"member": "e⁻ + SnCl(OH) → Sn(OH) + Cl⁻", "ωB97M-V": 0.57, "PBE0-D3(BJ)": 0.62, "r²SCAN-D4": 0.62, "B2GP-PLYP-D3(BJ)": 0.62, "CCSD(T)": 0.6}, {"member": "e⁻ + SnCl(OH)2 → Sn(OH)2 + Cl⁻", "ωB97M-V": -1.77, "PBE0-D3(BJ)": -1.6, "r²SCAN-D4": -1.55, "B2GP-PLYP-D3(BJ)": -1.79, "CCSD(T)": -1.78}, {"member": "e⁻ + SnCl(OH)3 → Sn(OH)3 + Cl⁻", "ωB97M-V": 0.15, "PBE0-D3(BJ)": 0.15, "r²SCAN-D4": 0.07, "B2GP-PLYP-D3(BJ)": 0.17, "CCSD(T)": 0.27}], "agreement": {"margin": 0.05, "all methods": {"on_each_member's_sign": {"agree": 4, "disagree": 0}, "on_each_pair's_order": {"agree": 5, "disagree": 0, "too_close_to_tell": 1}}, "PBE0-D3(BJ) against ωB97M-V": {"on_each_member's_sign": {"agree": 4, "disagree": 0}, "on_each_pair's_order": {"agree": 6, "disagree": 0}, "mean_difference": 0.0725, "mean_absolute_difference_as_percent_of_the_mean_size": 10.4, "mean_absolute_difference_in_changes_between_members_as_percent_of_their_mean_size": 7.4}, "r²SCAN-D4 against ωB97M-V": {"on_each_member's_sign": {"agree": 4, "disagree": 0}, "on_each_pair's_order": {"agree": 6, "disagree": 0}, "mean_difference": 0.07, "mean_absolute_difference_as_percent_of_the_mean_size": 15.8, "mean_absolute_difference_in_changes_between_members_as_percent_of_their_mean_size": 13.1}, "B2GP-PLYP-D3(BJ) against ωB97M-V": {"on_each_member's_sign": {"agree": 4, "disagree": 0}, "on_each_pair's_order": {"agree": 6, "disagree": 0}, "mean_difference": 0.025, "mean_absolute_difference_as_percent_of_the_mean_size": 5.0, "mean_absolute_difference_in_changes_between_members_as_percent_of_their_mean_size": 3.3}, "CCSD(T) against ωB97M-V": {"on_each_member's_sign": {"agree": 4, "disagree": 0}, "on_each_pair's_order": {"agree": 5, "disagree": 0, "too_close_to_tell": 1}, "mean_difference": 0.03, "mean_absolute_difference_as_percent_of_the_mean_size": 6.5, "mean_absolute_difference_in_changes_between_members_as_percent_of_their_mean_size": 6.4}}}, {"quantity": "the threshold at 0 K of dissociative ionisation, in eV", "methods_and_checks": ["A threshold is the least energy that an electron has to bring for the parts at rest, with no barrier or resonance calculated, and a negative one means that the step gives out energy. Single points in PySCF, in a triple-zeta basis with diffuse functions (quadruple zeta for CCSD(T)), on ωB97X-D3(BJ) structures, with a shared spin–orbit shift and, unless the value is vertical, zero-point energy. A member may never have been made. Each ion has the lowest form that any start reached. Other isomers weren't searched for, and may lie lower. The check that follows covers only the members that are marked as within it. On 16 measured thresholds of dissociative ionisation (of halomethanes, three hydrides and three carbonyls), ωB97M-V is off by a mean of 0.25 eV (2.1%), which passes the limit of 3% that was set beforehand, as do its trends."], "members": [{"member": "e⁻ + SnCl → Sn⁺ + Cl + 2 e⁻", "ωB97M-V": 10.92, "PBE0-D3(BJ)": 11.04, "r²SCAN-D4": 11.21, "B2GP-PLYP-D3(BJ)": 10.92, "CCSD(T)": 10.94}, {"member": "e⁻ + SnCl(OH) → Sn(OH)⁺ + Cl + 2 e⁻", "ωB97M-V": 10.83, "PBE0-D3(BJ)": 10.88, "r²SCAN-D4": 10.99, "B2GP-PLYP-D3(BJ)": 10.79, "CCSD(T)": 10.84}, {"member": "e⁻ + SnCl(OH)2 → Sn(OH)2⁺ + Cl + 2 e⁻", "ωB97M-V": 11.29, "PBE0-D3(BJ)": 11.25, "r²SCAN-D4": 11.29, "B2GP-PLYP-D3(BJ)": 11.22, "CCSD(T)": 11.31}, {"member": "e⁻ + SnCl(OH)3 → Sn(OH)3⁺ + Cl + 2 e⁻", "ωB97M-V": 11.8, "PBE0-D3(BJ)": 11.74, "r²SCAN-D4": 11.79, "B2GP-PLYP-D3(BJ)": 11.73, "CCSD(T)": 11.81}], "agreement": {"margin": 0.05, "all methods": {"on_each_member's_sign": {"agree": 4, "disagree": 0}, "on_each_pair's_order": {"agree": 6, "disagree": 0}}, "PBE0-D3(BJ) against ωB97M-V": {"on_each_member's_sign": {"agree": 4, "disagree": 0}, "on_each_pair's_order": {"agree": 6, "disagree": 0}, "mean_difference": 0.0175, "mean_absolute_difference_as_percent_of_the_mean_size": 0.6, "mean_absolute_difference_in_changes_between_members_as_percent_of_their_mean_size": 19.2}, "r²SCAN-D4 against ωB97M-V": {"on_each_member's_sign": {"agree": 4, "disagree": 0}, "on_each_pair's_order": {"agree": 6, "disagree": 0}, "mean_difference": 0.11, "mean_absolute_difference_as_percent_of_the_mean_size": 1.0, "mean_absolute_difference_in_changes_between_members_as_percent_of_their_mean_size": 32.3}, "B2GP-PLYP-D3(BJ) against ωB97M-V": {"on_each_member's_sign": {"agree": 4, "disagree": 0}, "on_each_pair's_order": {"agree": 6, "disagree": 0}, "mean_difference": -0.045, "mean_absolute_difference_as_percent_of_the_mean_size": 0.4, "mean_absolute_difference_in_changes_between_members_as_percent_of_their_mean_size": 7.3}, "CCSD(T) against ωB97M-V": {"on_each_member's_sign": {"agree": 4, "disagree": 0}, "on_each_pair's_order": {"agree": 6, "disagree": 0}, "mean_difference": 0.015, "mean_absolute_difference_as_percent_of_the_mean_size": 0.1, "mean_absolute_difference_in_changes_between_members_as_percent_of_their_mean_size": 1.2}}}, {"quantity": "the threshold at 0 K of dissociative attachment, with the electron on what remains, in eV", "methods_and_checks": ["A threshold is the least energy that an electron has to bring for the parts at rest, with no barrier or resonance calculated, and a negative one means that the step gives out energy. Single points in PySCF, in a triple-zeta basis with diffuse functions (quadruple zeta for CCSD(T)), on ωB97X-D3(BJ) structures, with a shared spin–orbit shift and, unless the value is vertical, zero-point energy. A member may never have been made. Each ion has the lowest form that any start reached. Other isomers weren't searched for, and may lie lower. Thresholds of attachment aren't checked against measurements."], "members": [{"member": "e⁻ + SnCl → Sn⁻ + Cl", "ωB97M-V": 2.77, "PBE0-D3(BJ)": 2.64, "r²SCAN-D4": 2.6, "B2GP-PLYP-D3(BJ)": 2.73, "CCSD(T)": 2.57}, {"member": "e⁻ + SnCl(OH) → Sn(OH)⁻ + Cl", "ωB97M-V": 3.36, "PBE0-D3(BJ)": 3.24, "r²SCAN-D4": 3.23, "B2GP-PLYP-D3(BJ)": 3.34, "CCSD(T)": 3.26}, {"member": "e⁻ + SnCl(OH)2 → Sn(OH)2⁻ + Cl", "ωB97M-V": 1.3, "PBE0-D3(BJ)": 1.35, "r²SCAN-D4": 1.42, "B2GP-PLYP-D3(BJ)": 1.23, "CCSD(T)": 1.21}, {"member": "e⁻ + SnCl(OH)3 → Sn(OH)3⁻ + Cl", "ωB97M-V": 0.73, "PBE0-D3(BJ)": 0.8, "r²SCAN-D4": 0.8, "B2GP-PLYP-D3(BJ)": 0.66, "CCSD(T)": 0.74}], "agreement": {"margin": 0.05, "all methods": {"on_each_member's_sign": {"agree": 4, "disagree": 0}, "on_each_pair's_order": {"agree": 6, "disagree": 0}}, "PBE0-D3(BJ) against ωB97M-V": {"on_each_member's_sign": {"agree": 4, "disagree": 0}, "on_each_pair's_order": {"agree": 6, "disagree": 0}, "mean_difference": -0.0325, "mean_absolute_difference_as_percent_of_the_mean_size": 4.5, "mean_absolute_difference_in_changes_between_members_as_percent_of_their_mean_size": 8.2}, "r²SCAN-D4 against ωB97M-V": {"on_each_member's_sign": {"agree": 4, "disagree": 0}, "on_each_pair's_order": {"agree": 6, "disagree": 0}, "mean_difference": -0.0275, "mean_absolute_difference_as_percent_of_the_mean_size": 6.0, "mean_absolute_difference_in_changes_between_members_as_percent_of_their_mean_size": 11.4}, "B2GP-PLYP-D3(BJ) against ωB97M-V": {"on_each_member's_sign": {"agree": 4, "disagree": 0}, "on_each_pair's_order": {"agree": 6, "disagree": 0}, "mean_difference": -0.05, "mean_absolute_difference_as_percent_of_the_mean_size": 2.5, "mean_absolute_difference_in_changes_between_members_as_percent_of_their_mean_size": 1.9}, "CCSD(T) against ωB97M-V": {"on_each_member's_sign": {"agree": 4, "disagree": 0}, "on_each_pair's_order": {"agree": 6, "disagree": 0}, "mean_difference": -0.095, "mean_absolute_difference_as_percent_of_the_mean_size": 4.9, "mean_absolute_difference_in_changes_between_members_as_percent_of_their_mean_size": 6.8}}}]}